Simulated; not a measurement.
{"formula": "Sr2Zn3GaSn4", "space_group": "P-4m2", "property": "electric field gradients and quadrupole couplings", "method": {"name": "r²SCAN", "program": "dft", "known_error": "In our tests on 74 crystals, 83 quadrupole couplings of various elements lay typically 10% from the measured ones, and within 25% four times in five, though small ones can be far off."}, "notes": ["The gradients are for atoms at rest. Vzz is the tensor's principal value of largest size. A coupling is the size of eQVzz/h, for the isotope's tabulated quadrupole moment Q (Stone, IAEA, INDC(NDS)-0833, 2021). A site's number counts its element's sites in the structure's order.", "Spin–orbit coupling is left out, which can move the gradients at and beside Sn. In our tests it moved some heavy elements' by next to nothing, and Bi's in Bi₂Se₃ by over half.", "The remaining notes are on the crystal's structure and ground state.", "r²SCAN puts grey tin, the reference for Sn, about 0.1 eV per atom too far below white tin, the metal (against the real difference in Mehl et al., arXiv:2010.07168). So a metal's formation energy can be about 0.1 eV too high for each Sn atom, as our fit to measured intermetallics also finds, with a wide scatter. That changes its energy above the hull only where elemental Sn is a competing phase."], "structure": {"cell": {"a": 4.73, "c": 11.088}, "sites": [["Sr", "2g", 0, 0.5, 0.2452], ["Zn", "1a", 0, 0, 0], ["Zn", "2g", 0, 0.5, 0.6339], ["Ga", "1b", 0.5, 0.5, 0], ["Sn", "1c", 0.5, 0.5, 0.5], ["Sn", "1d", 0, 0, 0.5], ["Sn", "2g", 0, 0.5, 0.8696]], "relaxed_in": "r²SCAN", "starting_structure": "a calculated one from the Alexandria database"}, "values": {"sites": {"Sr": {"Vzz_1e21_V_per_m2": 1.27, "asymmetry": 0.41, "isotope": "87Sr", "quadrupole_coupling_size_MHz": 9.39, "highest_NQR_line_MHz": 1.54}, "Zn1": {"Vzz_1e21_V_per_m2": -2.32, "asymmetry": 0.0, "isotope": "67Zn", "quadrupole_coupling_size_MHz": 6.84, "highest_NQR_line_MHz": 2.05}, "Zn2": {"Vzz_1e21_V_per_m2": -2.45, "asymmetry": 0.09, "isotope": "67Zn", "quadrupole_coupling_size_MHz": 7.22, "highest_NQR_line_MHz": 2.16}, "Ga": {"Vzz_1e21_V_per_m2": -4.84, "asymmetry": 0.0, "Vzz_axis": "along c", "isotope": "69Ga", "quadrupole_coupling_size_MHz": 20.0, "highest_NQR_line_MHz": 10.0}, "Sn1": {"Vzz_1e21_V_per_m2": -17.3, "asymmetry": 0.0}, "Sn2": {"Vzz_1e21_V_per_m2": -18.1, "asymmetry": 0.0}, "Sn3": {"Vzz_1e21_V_per_m2": 7.93, "asymmetry": 0.13}}}, "ground_state": {"method": "r²SCAN", "program": "dft", "energy_above_hull_meV_per_atom": 22, "magnetic_order": "none"}, "notes_on_the_results": {"notes": ["By Löwdin's projections, Ga's p orbital along the axis of Vzz holds 0.78 electrons, and the two across it 0.69 each on average. These counts move charge from anions to cations, so they compare only between sites with like neighbours, and to about 0.03 electron. In our tests an imbalance of under 0.2 electron followed the gradient poorly.", "At Sr, Zn1, Zn2, Sn1, Sn2 and Sn3, a coarser mesh of k-points may change the gradient by up to a quarter, or by 0.04 × 10²¹ V/m² where it is small."]}, "run_times": {"this_property": ["r²SCAN single point with electric field gradients, 2 runs (10 atoms): 18 s (768 k-points) and 27 s (1,620 k-points) on 16 vCPUs (AMD EPYC).", "r²SCAN single point (10 atoms, 384 k-points): 44 s on 4 vCPUs (AMD EPYC).", "Together these used 15 vCPU-minutes."]}}